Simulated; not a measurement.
{"formula": "NbVCr", "space_group": "Imma", "property": "magnetic ground state among collinear orders", "method": {"name": "r²SCAN", "program": "dft", "known_error": "On metals of V to Ni other than oxides and halides in our tests, it told rightly whether a magnet has a net moment or is an antiferromagnet in 82 of 96, made strong magnets' net moments 14% too large on average, and gave moments to 13 of 22 that have no magnetic order. Its competing phases and elements may have used any of our builds. Put on one zero, their energies agreed within 0.13 meV per atom in nine of ten, but about one magnetic run in fifty ended in another state."}, "notes": ["The moments are spins alone, and a site's is that within a sphere whose radius is about 0.4 of its atom's shortest bond.", "r²SCAN puts the magnetic metals Cr, Fe and Co too low in energy beside many of their compounds, so one that has been made can seem unstable, most of all where that element is among its competing phases.", "Plain r²SCAN's moments in the antiferromagnetic metals that we tested were about right where the measured ones are large, but 1 to 2 μB too high where those are about 2 μB or less. Plain r²SCAN also gives moments, small or large, to many metals that have no magnetic order."], "caution": "Some of these results are doubtful; see the notes after them.", "structure": {"cell": {"a": 4.914, "b": 5.039, "c": 6.996}, "sites": [["Nb", "4e", 0, 0.25, 0.6238], ["V", "4a", 0, 0, 0], ["Cr", "4c", 0.25, 0.25, 0.25]], "relaxed_in": "r²SCAN", "starting_structure": "a calculated one from the Materials Project"}, "values": {"magnetic_order": "antiferromagnetic", "kind_of_order_is_decided_in_this_method": false, "net_moment_μB_per_formula_unit": 0.0, "site_moments_μB": {"Cr": [0.24, -0.24]}, "list_of_orders": [{"order": "the ground state's order (spins opposed in all of the Cr–Cr pairs at 2.46 Å)", "energy_meV_per_magnetic_atom": -0.8}, {"order": "no moments", "energy_meV_per_magnetic_atom": 0}]}, "ground_state": {"method": "r²SCAN", "program": "dft", "energy_above_hull_meV_per_atom": 23}, "notes_on_the_results": {"notes": ["By their coarse meshes of k-points, the list's energies can be several meV off.", "The magnetic order is undecided, since the lowest states are too close to rank with confidence. The values are for one of them. Spins are opposed in all of the Cr–Cr pairs at 2.46 Å. The spins form alternating (101) layers, 2.0 Å apart. DFT often gives a metal weak moments that the real one lacks, so this one's may not be real.", "This is the lowest state found from 15 collinear starts. The list's distances and energies, per Cr, are from rougher runs with fewer k-points, on the structure relaxed from parallel spins. With the two compared states relaxed and with the full k-points, this state lies 0.1 meV per Cr below the state without moments."]}}